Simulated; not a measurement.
{"series": "Capture at the levels of F_O in polar orthorhombic HfO₂", "what_changes": "the charge", "about": "These values are gathered from the members' own records, and the series may have further members that aren't given here. A pair of members is compared in the methods that have both. The methods disagree on it if two put it in opposite orders, each by more than any stated margin, and it's otherwise too close to tell if one is within that margin. Signs are counted likewise. A percentage is null where the mean size is within the margin. Agreement between methods doesn't show that they're right.", "quantities": [{"quantity": "the level above the valence band, in eV", "methods_and_checks": ["DFT, in supercells of 120 to 224 sites, with the screened hybrid HSE06, r²SCAN with 1/ε∞ of exact exchange (DD-r²SCAN), the middle-range hybrid HISS and plain r²SCAN. Each has its own band edges and its own curves, along the line between the two charges' minima. A small v is a vacancy. HSE06's levels passed their lab check, missing 55 measured ones, mostly in Si, Ge and GaN, by 0.13 eV on average (10% of the gap), while HISS's and r²SCAN's failed it. HSE06's differences within a host missed by 0.14 eV, nearly their own mean size, its only three in oxides were about 0.4 eV too shallow, and no gate oxide or silicon nitride was checked."], "members": [{"member": "(+1/0)", "note": "It lies on site 1 of O's 2 kinds (3 Hf at a mean 2.10 Å in the crystal). 0 is never the stable charge. Its own record has further notes.", "HSE06": 5.65, "DD-r²SCAN": 6.1, "HISS": 6.41, "r²SCAN": 4.78}, {"member": "(0/-1)", "note": "It lies on site 1 of O's 2 kinds (3 Hf at a mean 2.10 Å in the crystal). 0 is never the stable charge. Its own record has further notes.", "HSE06": 5.37, "DD-r²SCAN": 5.87, "HISS": 6.13, "r²SCAN": 4.58}], "agreement": {"margin": 0.03, "all methods": {"on_each_member's_sign": {"agree": 2, "disagree": 0}, "on_each_pair's_order": {"disagree": 0}}, "DD-r²SCAN against HSE06": {"on_each_member's_sign": {"agree": 2, "disagree": 0}, "on_each_pair's_order": {"disagree": 0}, "mean_difference": 0.475, "mean_absolute_difference_as_percent_of_the_mean_size": 8.6, "mean_absolute_difference_in_changes_between_members_as_percent_of_their_mean_size": 17.9}, "HISS against HSE06": {"on_each_member's_sign": {"agree": 2, "disagree": 0}, "on_each_pair's_order": {"disagree": 0}, "mean_difference": 0.76, "mean_absolute_difference_as_percent_of_the_mean_size": 13.8, "mean_absolute_difference_in_changes_between_members_as_percent_of_their_mean_size": 0.0}, "r²SCAN against HSE06": {"on_each_member's_sign": {"agree": 2, "disagree": 0}, "on_each_pair's_order": {"disagree": 0}, "mean_difference": -0.83, "mean_absolute_difference_as_percent_of_the_mean_size": 15.1, "mean_absolute_difference_in_changes_between_members_as_percent_of_their_mean_size": 28.6}}}, {"quantity": "the mean of the two charges' relaxation energies, in eV", "methods_and_checks": ["DFT, in supercells of 120 to 224 sites, with the screened hybrid HSE06, r²SCAN with 1/ε∞ of exact exchange (DD-r²SCAN), the middle-range hybrid HISS and plain r²SCAN. Each has its own band edges and its own curves, along the line between the two charges' minima. A small v is a vacancy. These missed their lab check: 20 in HSE06, mostly in GaN, were too large by 0.17 eV on average (53% of their mean), as an offset and not a factor, though changes within a host were good to 28%."], "members": [{"member": "(+1/0)", "note": "It lies on site 1 of O's 2 kinds (3 Hf at a mean 2.10 Å in the crystal). 0 is never the stable charge. Its own record has further notes. HSE06's, DD-r²SCAN's, HISS's and r²SCAN's rest on an extended curve.", "HSE06": 1.12, "DD-r²SCAN": 1.12, "HISS": 1.17}, {"member": "(0/-1)", "note": "It lies on site 1 of O's 2 kinds (3 Hf at a mean 2.10 Å in the crystal). 0 is never the stable charge. Its own record has further notes. In r²SCAN the relaxation energy of F_O(-1) is from a calculated point that the curves leave out, where the carrier has partly spread.", "HSE06": 1.16, "DD-r²SCAN": 1.22, "HISS": 1.29}]}, {"quantity": "the classical barrier to capturing an electron, in eV, where the level is in the gap and the curves give one under 2.5", "methods_and_checks": ["DFT, in supercells of 120 to 224 sites, with the screened hybrid HSE06, r²SCAN with 1/ε∞ of exact exchange (DD-r²SCAN), the middle-range hybrid HISS and plain r²SCAN. Each has its own band edges and its own curves, along the line between the two charges' minima. A small v is a vacancy. These missed their lab check: half of 16 in HSE06 were 0.12 to 2.3 eV where the measured activation energy is under 0.09, so a high one doesn't show that the real capture is slow."], "members": [{"member": "(+1/0)", "note": "It lies on site 1 of O's 2 kinds (3 Hf at a mean 2.10 Å in the crystal). 0 is never the stable charge. Its own record has further notes. HSE06's, DD-r²SCAN's, HISS's and r²SCAN's rest on an extended curve.", "HSE06": 0.08, "DD-r²SCAN": 0.01, "HISS": 0.06}, {"member": "(0/-1)", "note": "It lies on site 1 of O's 2 kinds (3 Hf at a mean 2.10 Å in the crystal). 0 is never the stable charge. Its own record has further notes. r²SCAN's rests on an extended curve.", "HSE06": 0.03, "DD-r²SCAN": 0.0, "HISS": 0.03, "r²SCAN": 0.1}]}]}